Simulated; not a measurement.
{"formula": "Ca2Nb2O7", "space_group": "C2/m", "property": "Seebeck coefficient against doping and temperature", "of": {"carriers": "holes"}, "method": {"name": "Boltzmann equation at a constant relaxation time, on HSE06's bands with spin–orbit coupling, as our own script fitted them to its levels and r²SCAN's", "program": "The DFT code and BoltzTraP2 26.3.1", "known_error": "In our only tests with gaps over 1 eV in r²SCAN, on three oxides and TiCoSb, whose gaps reach 2.2 eV, it fell short of all 14 measured coefficients, typically by a third."}, "notes": ["BoltzTraP2 interpolated the bands from 287 k-points that symmetry leaves distinct, and misses further points near the edges by about 2 meV.", "Each mass is that of one parabolic band with as many holes and the same conductivity or Seebeck coefficient.", "The values without an axis are for grains of all orientations side by side. In so low a symmetry the axes are the conductivity's principal ones, which are found anew at each doping and temperature.", "While one sign of carrier conducts, the coefficient depends on how the relaxation time changes with energy, and not on its length. The second set of values has scattering in proportion to the density of states, which in doped crystals missed measurements by more, nearly always falling short, and sometimes had the wrong sign.", "Doping only moves the Fermi level in the static crystal's bands, which is crude at 10²¹ per cm³. Phonon drag and polarons are left out, and whether the crystal can be so doped or so heated isn't calculated.", "The remaining notes are on the crystal's structure and ground state.", "In a wide-gap oxide of Ti, V, Nb, Ta, Mo or W, the gap in r²SCAN is typically 0 to 15% below the measured edge of absorption, by our tests."], "caution": "Some of these results are doubtful; see the notes after them.", "structure": {"cell": {"a": 6.793, "b": 9.64, "c": 5.471, "beta": 101.02}, "sites": [["Ca", "4g", 0, 0.312, 0], ["Nb", "4i", 0.2532, 0, 0.3938], ["O", "2c", 0, 0, 0.5], ["O", "4i", 0.4321, 0, 0.7093], ["O", "8j", 0.2298, 0.1592, 0.2078]], "relaxed_in": "r²SCAN", "starting_structure": "a calculated one from the Alexandria database"}, "values": {"net_doping_per_cm3": [1e+18, 1e+19, 1e+20, 1e+21], "seebeck_coefficient_microvolt_per_K": {"300 K": [732, 534, 339, 166], "600 K": [834, 636, 438, 245], "900 K": [882, 683, 485, 289]}, "seebeck_coefficient_with_scattering_by_density_of_states_microvolt_per_K": {"300 K": [635, 437, 242, 73], "600 K": [752, 554, 357, 168], "900 K": [818, 620, 422, 228]}, "seebeck_coefficient_by_axis_microvolt_per_K": {"best conducting": {"300 K": [726, 528, 334, 161], "600 K": [827, 628, 430, 237], "900 K": [873, 675, 477, 280]}, "second": {"300 K": [717, 519, 323, 149], "600 K": [821, 623, 425, 233], "900 K": [873, 675, 477, 281]}, "third": {"300 K": [789, 591, 395, 211], "600 K": [870, 672, 474, 277], "900 K": [907, 708, 510, 312]}}, "conductivity_over_relaxation_time_1e18_per_ohm_m_s": {"300 K": [0.0095, 0.095, 0.94, 8.1], "600 K": [0.0056, 0.056, 0.56, 5.2], "900 K": [0.004, 0.04, 0.4, 3.8]}, "conductivity_over_relaxation_time_by_axis_1e18_per_ohm_m_s": {"best conducting": {"300 K": [0.014, 0.14, 1.3, 12], "600 K": [0.0077, 0.077, 0.76, 7.0], "900 K": [0.0052, 0.052, 0.52, 5.0]}, "second": {"300 K": [0.011, 0.11, 1.0, 8.2], "600 K": [0.0055, 0.055, 0.55, 4.9], "900 K": [0.0037, 0.037, 0.37, 3.5]}, "third": {"300 K": [0.0042, 0.043, 0.43, 4.5], "600 K": [0.0037, 0.037, 0.37, 3.6], "900 K": [0.003, 0.03, 0.3, 2.9]}}, "fermi_level_below_the_valence_band_top_eV": {"300 K": [-0.15, -0.09, -0.03, 0.04], "600 K": [-0.38, -0.26, -0.14, -0.02], "900 K": [-0.64, -0.46, -0.28, -0.1]}, "conductivity_mass_in_electron_masses": {"300 K": [3.0, 3.0, 3.0, 3.5], "600 K": [5.0, 5.0, 5.0, 5.4], "900 K": [7.1, 7.1, 7.1, 7.4]}, "seebeck_mass_in_electron_masses": {"300 K": [6.3, 6.4, 6.5, 7.1], "600 K": [7.0, 7.0, 7.0, 7.0], "900 K": [6.7, 6.7, 6.7, 6.7]}, "highest_power_factor_over_relaxation_time_1e10_W_per_m_K2_s": {"300 K": 22, "600 K": 31, "900 K": 32}, "doping_at_that_power_factor_per_cm3": {"300 K": 1e+21, "600 K": 1e+21, "900 K": 1e+21}, "seebeck_coefficient_at_that_power_factor_microvolt_per_K": {"300 K": 166, "600 K": 245, "900 K": 289}, "gap_of_these_bands_eV": 5.71}, "ground_state": {"method": "r²SCAN", "program": "dft", "energy_above_hull_meV_per_atom": 30, "magnetic_order": "none"}, "notes_on_the_results": {"notes": ["The bands are r²SCAN's, corrected by a fit to HSE06's own levels at 47 k-points. Near the edges the fit misses a point that is left out of it by about 6 meV, on average.", "The bands have a gap of 5.71 eV, against a gap of 4.59 eV in r²SCAN with spin–orbit coupling.", "Within 0.3 eV of their top, the valence bands have maxima at the zone-boundary point k = (0, 1, 0.5) (one valley), at the zone-boundary point k = (0, 1, 0) (one valley), at a point near k = (0.36, 0, 0.17) (2 valleys, 0.05 eV lower), at Γ (one valley, 0.13 eV lower) and further off at other points. Here k is in the reciprocal axes of the conventional cell. Valleys with a barrier of under 15 meV between them count as one.", "The highest power factor is sought among the dopings of 10¹⁷ to 10²¹ per cm³ that give the coefficient the carriers' own sign, and leave the Fermi level within 0.5 eV of the gap. At 300, 600 and 900 K it is still rising at one of those limits.", "The remaining notes are on the crystal's structure and ground state.", "The crystal lies 30 meV per atom above another structure of this formula, in space group Pna2_1."]}, "run_times": {"this_property": ["r²SCAN+SOC single point with band energies, 5 runs (11 atoms, 60 k-points): from 9 s (bands at 10 k-points) to 29 s (bands at 122 k-points) on 16 vCPUs (AMD EPYC), summing to 96 s.", "Gaussian-process model of a hybrid's correction to the bands, 3 runs: 3 s each on 4 vCPUs (AMD EPYC), summing to 9 s.", "HSE06+SOC single point with band energies, 2 runs (11 atoms, 3×3×3 k-mesh, light settings): 53 s (bands at 16 k-points) and 57 s (bands at 21 k-points) on 16 vCPUs (AMD EPYC).", "BoltzTraP2, band interpolation and Boltzmann transport (11 atoms, 12 bands, 287 irreducible k-points): 7 s on 4 vCPUs (AMD EPYC).", "BoltzTraP2, band interpolation and search for valleys (11 atoms, 12 bands, 287 irreducible k-points): 3 s on 4 vCPUs (AMD EPYC).", "Together these used 56 vCPU-minutes."]}}